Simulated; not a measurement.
{"formula": "C2H9GaN2", "space_group": "Cc", "property": "refractive index and optical absorption", "method": {"name": "r²SCAN+rVV10 by independent particles, moved to HSE06's gap, without excitons, local fields, phonons or spin–orbit coupling", "program": "dft", "known_error": "In our tests on three crystals of molecules or rare-gas atoms the refractive index was 6 to 9% too high, partly because their relaxed cells are denser than the measured ones."}, "notes": ["The onsets rest on HSE06's gap, which is too narrow in such crystals, and leave out excitons, which lower a real edge and so take back much of that error, or reverse it. In our two tests, that gap lay 0.3 and 0.4 eV above the measured edge of absorption.", "Coordinates of k are in the reciprocal axes of the conventional cell.", "The remaining notes are on the crystal's structure and ground state.", "In a crystal of molecules, the gap in r²SCAN+rVV10 was typically 35 to 45% narrower than by G₀W₀ in our tests."], "structure": {"cell": {"a": 6.629, "b": 19.322, "c": 7.83, "beta": 94.22}, "sites": [["N", "4a", 0, 0.0183, 0], ["N", "4a", 0.0467, 0.0398, 0.3926], ["N", "4a", 0.1616, 0.174, 0.4826], ["N", "4a", 0.1937, 0.2295, 0.3644], ["H", "4a", 0.032, 0.0238, 0.2661], ["H", "4a", 0.077, 0.3277, 0.3046], ["H", "4a", 0.0747, 0.3059, 0.5261], ["H", "4a", 0.103, 0.119, 0.0499], ["H", "4a", 0.1126, 0.093, 0.8315], ["H", "4a", 0.1832, 0.193, 0.6054], ["H", "4a", 0.1906, 0.4959, 0.9957], ["H", "4a", 0.2911, 0.06, 0.9928], ["H", "4a", 0.2564, 0.4168, 0.5393], ["H", "4a", 0.2567, 0.4489, 0.3254], ["H", "4a", 0.2747, 0.3766, 0.0914], ["H", "4a", 0.3074, 0.3437, 0.7547], ["H", "4a", 0.393, 0.0592, 0.6348], ["H", "4a", 0.4213, 0.2974, 0.3054], ["H", "4a", 0.398, 0.2329, 0.8723], ["H", "4a", 0.4429, 0.0889, 0.2969], ["H", "4a", 0.4388, 0.2709, 0.5242], ["H", "4a", 0.5048, 0.2123, 0.3606], ["Ga", "4a", 0.315, 0.085, 0.4542], ["Ga", "4a", 0.3939, 0.3731, 0.9288], ["C", "4a", 0.0534, 0.2857, 0.3942], ["C", "4a", 0.1339, 0.0758, 0.9658], ["C", "4a", 0.2889, 0.4618, 0.4616], ["C", "4a", 0.4017, 0.2538, 0.3911]], "relaxed_in": "r²SCAN+rVV10", "starting_structure": "a measured one from the Crystallography Open Database"}, "values": {"refractive_index_at_long_wavelengths": 1.63, "electronic_permittivity": 2.66, "refractive_index_at_589_nm": 1.65, "refractive_index_at_589_nm_by_polarisation": {"at 20° from a": 1.64, "along b": 1.65, "at 16° from c": 1.66}, "birefringence_at_long_wavelengths": 0.017, "birefringence_at_589_nm": 0.018, "abbe_number": 46, "onset_of_direct_absorption_at_1_per_μm_eV": 5.69, "onset_above_band_gap_eV": 0.4, "onset_of_direct_absorption_at_10_per_μm_eV": 6.74, "direct_absorption_at_589_nm_per_μm": 0, "efficiency_of_an_ideal_solar_cell_0.5_μm_thick_by_direct_absorption_percent": 0.0}, "ground_state": {"method": "r²SCAN+rVV10", "program": "dft", "energy_above_hull_meV_per_atom": 270, "magnetic_order": "none"}, "notes_on_the_results": {"notes": ["Every transition is moved up by 1.04 eV, which makes the least direct gap 5.31 eV, as in HSE06. The band gap in HSE06 is 5.29 eV, and without phonons nothing is absorbed between the two.", "The transition across r²SCAN+rVV10's least direct gap, at a point near k = (0.17, 0.51, −0.01), is weak: its Kane energy 2|p|²/m is 0.09 eV, as a mean over polarisations. The first transition at that point whose mean Kane energy is 1 eV or more lies 2.21 eV higher.", "Direct absorption that is under 1 per μm, but can still matter in a thick piece, begins at the least direct gap of 5.31 eV.", "Some polarisation reaches 1 per μm at 5.31 eV, and at 6.20 eV all of them do, a spread of 0.88 eV. The first polarisation lies perpendicular to the ab plane and the last along a, 90° apart. In between, the strongest absorption falls back to 0.85 per μm, at 5.59 eV.", "Up to 12 eV, the mean ε₂, smoothed by 0.1 eV, has a peak of 3.6 at 8.9 eV.", "The remaining notes are on the crystal's structure and ground state.", "Its volume ends 8% smaller than in the measured structure from which it began. The calculation leaves out thermal and zero-point expansion."]}, "run_times": {"this_property": ["HSE06 single point with band energies (56 atoms, 10 k-points, bands at 6 k-points): 38 s on 16 vCPUs (AMD EPYC).", "r²SCAN+rVV10 single point with independent-particle optics (56 atoms, 36 k-points, 207 bands, k·p interpolation between the k-points): 77 s on 16 vCPUs (Intel Xeon).", "r²SCAN+rVV10 single point with independent-particle optics (56 atoms, 36 k-points, 1 k-point for the optics, 82 empty bands): 31 s on 16 vCPUs (AMD EPYC).", "Together these used 39 vCPU-minutes."]}}